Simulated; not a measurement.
{"film": "amorphous In–Zn oxide (In:Zn = 1:1)", "defect": "an oxygen vacancy", "method": "Plane-wave PAW DFT in VASP 6.6.1, with the potentials In_d, Ga_d_GW, Zn, O and H, at 450 eV, in a periodic amorphous cell of about 72 metal atoms, made self-consistent at the one k-point (¼, ¼, ¼). Each run begins with a rough one in PBEsol, which in a charged cell gives a BRMIX warning, as it starts from neutral atoms. Every run is a single point at a structure that r²SCAN relaxed in our DFT code, in a cell that a learned potential had quenched. A defect's structure is a minimum from a search about one site. It needn't be the lowest there, nor its charge the stable one. The cell has one defect for about 100 O, and a uniform background cancels any charge. Its O are matched to the perfect film's by the least movement, which also names any vacant site, and a distance from the defect is from the nearest of that site and its H. r²SCAN and LAK are meta-GGAs, and HSE06 is a screened hybrid. A shift is a core electron's binding energy, as XPS sees it, less its element's mean in the perfect cell. An initial-state shift has no hole, and is that of the depth of r²SCAN's 1s level, for the metals too. A shift with the hole comes from the cost in total energy of taking an electron from one atom's O 1s, In 3d, Ga 2p or Zn 2p shell and out of the cell, while the valence electrons relax, without spin, and the atoms and the other core electrons are held. That cost less the 1s level's depth is set against its mean over eight O, or two atoms of that metal, drawn at random from the perfect cell, and the difference is added to the initial-state shift. A defect's cell is aligned with the perfect one on the levels of the half of the atoms that lie furthest from the defect. The atoms described are any hydroxyl's O, the nearest metal to any H on metal and, where electrons are trapped, the nearby metal or pair of metals whose spheres gain most s electrons in r²SCAN. Beside an H, those must also match the metals that hold the electrons in our DFT code. If that leaves no O or no metal, the most changed one is added, which is that within 4 Å whose 1s level the defect moves most, up or down. In, Ga and Zn count as bonded to O within 2.65, 2.35 and 2.5 Å, and to H within 2.45, 2.2 and 2.25, and H to O within 1.3.", "film's_making": "The film is modelled by 7 cubic, periodic and stoichiometric cells of 162 atoms, with no surface and no hydrogen of their own. A learned potential cooled each from a melt, at 10 K/ps from 1,900 to 700 K, at no pressure. 5 more of this film's cells were dropped for beginning to crystallise. r²SCAN relaxed the cells to zero pressure, though a cube keeps a shear stress of about 1 GPa, and aged them: it put a vacancy (neutral, and +2) or a proton at each O, or a hydride beside each metal atom, relaxed, undid that and relaxed again, and kept any form that was over 0.04 eV lower with no O–O or metal–metal bond. A wider search can still find lower ones. A sputtered or ALD film isn't made so, and its structure may differ.", "known_errors": "An initial-state shift can have the wrong sign beside a defect: in our first 450 or so defects, r²SCAN's hole added 0.4 to 1.0 eV at a hydroxyl, and took 0.3 to 1.0 eV from a metal with trapped electrons, 0.2 ± 0.1 from a hydride's metal and 0.1 ± 0.2 from an O beside a vacancy. Beside a charged defect that was alone, with no free carriers, the shifts would be roughly 0.2 eV higher for each positive charge and lower for each negative one, which can be 100% of them, and that isn't added. The few drawn atoms leave the zero of the shifts with a hole unsure by about 0.04 eV, or 8% of a shift of 0.5 eV. In five defects' cells, a cutoff of 600 eV or four k-points moved r²SCAN's shifts by at most 0.01 eV, or 2% of their mean size. Between gases, such shifts were within about 5% of those of PySCF with all electrons, though each metal had only two or three gases. No larger cell was tried, and no second code has repeated a film.", "lab_check": "Against hydroxyls' measured O 1s shifts in eight crystalline hydroxides and oxyhydroxides, r²SCAN's were 14% (0.16 eV) off on average, mostly too small, which passes our bar of 25%. LAK's and HSE06's were 12% off. In amorphous InGaZnO₄, ZnGa₂O₄ and ZnAl₂O₄, seven separations of O 1s from a metal's line, less the same in that metal's own oxide, were 92% (0.23 eV) off in r²SCAN, which misses that bar, though the sources themselves scatter by 0.1 to 0.3 eV. The shifts of metal–metal bonds in GaSe and InSe had the right sign and were 33% too small, but are too few for a test. No shift at a vacancy or a hydride was checked.", "series": "XPS shifts: oxygen vacancies in amorphous In–Zn oxide (In:Zn = 1:1)", "cell": {"name": "cell 1, site 97", "atoms_with_no_defect": "In36 Zn36 O90", "side_Å": 12.82, "film's_density_g/cm³": 6.32}, "charge": "+2", "metals_about_the_vacant_site_in_the_perfect_film": "In2Zn2", "atoms_within_4_Å_of_the_defect_or_described_below,_by_their_numbers_in_this_cell,_xyz_in_Å": "the vacant site: 0.00 0.00 0.00; Zn 43: -1.19 0.50 1.60; O 90: 0.77 -0.06 1.99; In 21: 2.22 0.07 0.55; O 160: -1.18 2.07 0.34; In 28: -1.02 1.59 -1.66; O 140: 1.85 1.93 -0.28; O 81: 2.27 -1.34 -1.01; Zn 56: 0.78 -2.69 -1.03; O 108: 0.29 -2.91 0.82; O 153: -2.57 0.13 -1.64; Zn 57: 0.47 3.03 0.68; Zn 53: 0.32 -1.95 2.52; O 97: -2.77 -0.57 1.53; O 73: -0.55 -2.22 -2.33; O 115: 0.05 0.89 -3.37; In 4: -2.58 -2.05 -1.79; O 92: -1.15 1.54 3.23; Zn 48: 0.31 -1.01 -3.65", "atoms": [{"line": "O 1s of atom 140", "is": "the most changed O within 4 Å", "neighbours_(and_how_many_O_each_metal_has)": "Zn at 2.01 Å (4 O), In at 2.07 Å (4 O), In at 2.20 Å (6 O)", "from_the_defect_Å": 2.69, "in_the_perfect_film": "Zn at 1.95 Å (4 O), In at 2.05 Å (5 O), In at 2.11 Å (6 O)", "moved_from_there_Å": 0.38, "initial-state_shift_in_r²SCAN_eV": 0.39, "of_which_the_change_from_the_perfect_film_eV": 0.43, "shift_with_the_hole_eV": {"r²SCAN": 0.23, "LAK": 0.27, "HSE06": 0.25}}, {"line": "In 3d of atom 21", "is": "the most changed metal within 4 Å", "neighbours": "O at 2.05, 2.07, 2.09 and 2.10 Å; nearest metal Zn at 3.12 Å", "from_the_defect_Å": 2.29, "in_the_perfect_film": "O at 2.05, 2.09, 2.15, 2.19 and 2.28 Å; nearest metal Zn at 2.96 Å", "moved_from_there_Å": 0.17, "initial-state_shift_in_r²SCAN_eV": 0.33, "of_which_the_change_from_the_perfect_film_eV": 0.3, "shift_with_the_hole_eV": {"r²SCAN": 0.37, "LAK": 0.34, "HSE06": 0.42}}], "other_atoms_within_4_Å": {"columns": "the atom (and its neighbours), its distance from the defect in Å, its initial-state shift in r²SCAN, and the change in that from the perfect film, in eV", "rows": ["Zn 43 (4 O) 2.05 -0.16 -0.06", "O 90 (In2Zn2, was In3Zn) 2.13 0.27 0.27", "O 160 (InZn3, was In2Zn3) 2.41 0.40 0.35", "In 28 (5 O, was 6 O) 2.52 0.31 0.18", "O 81 (In3Zn) 2.82 0.23 0.27", "Zn 56 (4 O) 2.99 -0.09 0.07", "O 108 (Zn4) 3.03 0.33 -0.06", "O 153 (In4) 3.05 0.31 0.06", "Zn 57 (4 O) 3.14 0.21 0.12", "Zn 53 (4 O) 3.20 0.08 0.01", "O 97 (In2Zn) 3.22 -0.23 0.12", "O 73 (InZn3) 3.27 -0.05 -0.13", "O 115 (In3Zn) 3.48 0.75 0.16", "In 4 (5 O) 3.75 -0.24 -0.10", "O 92 (In2Zn2) 3.76 -0.58 -0.13", "Zn 48 (4 O) 3.80 -0.35 -0.10"]}, "initial-state_shifts_in_r²SCAN_of_the_cell's_89_O": {"mean_change_from_the_perfect_film_of_the_10_within_4_Å_eV": 0.14, "greatest_eV": {"here": 0.75, "at_the_same_sites_in_the_perfect_film": 0.59}, "number_over_+0.8_eV": {"here": 0, "at_the_same_sites_in_the_perfect_film": 0}}, "rough_addition_to_the_shifts_beside_the_defect_if_it_were_alone,_with_no_background_or_free_carriers,_as_a_point_charge_in_the_film's_calculated_static_permittivity_eV": 0.36, "mean_seconds_for_one_hole_on_16_vCPUs,_with_the_last_two_starting_from_r²SCAN's_orbitals": {"the start in PBEsol": 146, "r²SCAN": 285, "LAK": 372, "HSE06": 1864}, "run_times": ["r²SCAN ground state, with core levels and field gradients, in VASP, 2 runs (161 to 162 atoms): 546 to 723 s each on 16 vCPUs (Intel Xeon).", "single points with a core hole in r²SCAN, then LAK, then HSE06, in VASP, 2 runs (161 atoms): 2,245 to 3,093 s each on 16 vCPUs (AMD EPYC, Intel Xeon).", "LAK ground state, with core levels and field gradients, in VASP (161 atoms): 742 s on 16 vCPUs (AMD EPYC).", "HSE06 ground state, with core levels and field gradients, in VASP (161 atoms): 2,439 s on 16 vCPUs (AMD EPYC)."]}